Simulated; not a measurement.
{"formula": "C4H6B12Cs2I12N2", "space_group": "C2/m", "property": "refractive index and optical absorption", "method": {"name": "r²SCAN+rVV10 by independent particles, moved to HSE06's gap, without excitons, local fields, phonons or spin–orbit coupling", "program": "dft", "known_error": "In our tests on 54 crystals with direct gaps over 1.2 eV, it missed the refractive index measured below the gap by 3% on average, while Abbe numbers were about a quarter too high, and absorption near the edge was often only half the measured."}, "notes": ["If p, d or f levels of I form a band edge, spin–orbit coupling mixes them, which can brighten a weak or forbidden transition, though not one that parity forbids, and can shrink the spread between polarisations.", "The onsets share the error of HSE06's gap. In our tests on 150 semiconductors to which it gave 1 to 4 eV, HSE06 missed the measured gap by 0.3 eV on average, and was up to about 1 eV too narrow in ionic ones.", "The remaining notes are on the crystal's structure and ground state.", "The gap in r²SCAN+rVV10 is typically 20 to 30% too narrow, by our tests.", "With spin–orbit coupling a gap in r²SCAN+rVV10 is usually too narrow, so it needn't be nearer the real one than the gap without."], "caution": "Some of these results are doubtful; see the notes after them.", "structure": {"cell": {"a": 15.898, "b": 12.398, "c": 10.593, "beta": 122.28}, "sites": [["Cs", "4g", 0, 0.2053, 0], ["B", "4i", 0.375, 0, 0.4259], ["B", "4i", 0.4618, 0, 0.6223], ["B", "8j", 0.0502, 0.3829, 0.4847], ["B", "8j", 0.07, 0.4283, 0.6583], ["C", "4i", 0.0915, 0, 0.8115], ["C", "4i", 0.1473, 0, 0.7401], ["N", "4i", 0.0468, 0, 0.8687], ["H", "4i", 0.0966, 0, 0.619], ["H", "8j", 0.1938, 0.072, 0.7727], ["I", "4i", 0.2149, 0, 0.329], ["I", "4i", 0.4127, 0, 0.7787], ["I", "8j", 0.1119, 0.234, 0.4612], ["I", "8j", 0.1617, 0.3387, 0.8637]], "relaxed_in": "r²SCAN+rVV10", "starting_structure": "a calculated one from the Open Quantum Materials Database"}, "values": {"refractive_index_at_long_wavelengths": 1.94, "electronic_permittivity": 3.76, "refractive_index_at_589_nm": 1.99, "refractive_index_at_589_nm_by_polarisation": {"at 57° from a": 1.98, "along b": 1.98, "at 25° from c": 2.01}, "birefringence_at_long_wavelengths": 0.037, "birefringence_at_589_nm": 0.038, "abbe_number": 25, "onset_of_direct_absorption_at_1_per_μm_eV": 3.47, "onset_above_band_gap_eV": 0.66, "onset_of_direct_absorption_at_10_per_μm_eV": 5.56, "direct_absorption_at_589_nm_per_μm": 0, "efficiency_of_an_ideal_solar_cell_0.5_μm_thick_by_direct_absorption_percent": 1.7}, "ground_state": {"method": "r²SCAN+rVV10", "program": "dft", "energy_above_hull_meV_per_atom": 164, "magnetic_order": "none"}, "notes_on_the_results": {"notes": ["Every transition is moved up by 0.66 eV, which makes the least direct gap 2.98 eV, as in HSE06. The band gap in HSE06 is 2.81 eV, and without phonons nothing is absorbed between the two.", "The transition across r²SCAN+rVV10's least direct gap, at Γ, is weak: its Kane energy 2|p|²/m is 0.05 eV, as a mean over polarisations. The first transition at that point whose mean Kane energy is 1 eV or more lies 2.74 eV higher.", "Direct absorption that is under 1 per μm, but can still matter in a thick piece, begins at the least direct gap of 2.98 eV.", "Some polarisation reaches 1 per μm at 3.40 eV, and each has done so by 3.71 eV. But they don't all reach it at once until 3.94 eV.", "Up to 10 eV, the mean ε₂, smoothed by 0.1 eV, has peaks of 0.30 at 4.1 eV, 5.7 at 6.3 eV, 6.8 at 8.9 eV and 5.9 at 9.5 eV.", "Sunlight (AM1.5G) offers 3.1 mA/cm² above the band gap of 2.81 eV, of which a film 500 nm thick on a mirror, with no reflection at its front, absorbs 0.8 by direct transitions. With only the radiative loss of a perfect absorber with that gap, a film's efficiency would be 1.7%.", "Spin–orbit coupling, which is left out, narrows the least direct gap by 0.09 eV, and may move the onsets by as much.", "The remaining notes are on the crystal's structure and ground state.", "The ground state's band edges weren't searched for again with spin–orbit coupling, so its gap with that may be too wide."]}, "run_times": {"this_property": ["HSE06 single point with band energies (38 atoms, 12 k-points, bands at 3 k-points): 38 s on 32 vCPUs (AMD EPYC).", "r²SCAN+rVV10 single point with independent-particle optics (38 atoms, 24 k-points, 12-point k-mesh for the optics, 308 bands, k·p interpolation between the k-points): 61 s on 16 vCPUs (AMD EPYC).", "r²SCAN+rVV10 single point with independent-particle optics (38 atoms, 24 k-points, 1 k-point for the optics, 64 empty bands): 41 s on 16 vCPUs (AMD EPYC).", "Together these used 47 vCPU-minutes."]}}